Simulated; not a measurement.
{"formula": "RbKAu4As2", "space_group": "I-4", "property": "Bader charges", "method": {"name": "r²SCAN+rVV10, with Bader's analysis of the density", "program": "our DFT code", "known_error": "In our tests on over 100 crystals, our DFT code's and VASP's mean charges of an element differed by 0.01 e in the median, and by about 0.3 e at most, in perchlorates, where our DFT code's match a calculation with all the electrons."}, "notes": ["A Bader charge is not an oxidation state: in a salt it's usually smaller, and in an alloy it also counts how the atoms share the space.", "Our own script averages the atoms' charges, and gives any maximum of the density on a bond between two like atoms of a non-metal or metalloid to those atoms.", "The values leave out spin–orbit coupling.", "The remaining notes are on the crystal's structure and ground state.", "With spin–orbit coupling a gap in r²SCAN+rVV10 is usually too narrow, so it needn't be nearer the real one than the gap without."], "caution": "The crystal's structure or ground state is in some doubt; see the notes after the results.", "structure": {"cell": {"a": 5.667, "c": 15.786}, "sites": [["Rb", "2a", 0, 0, 0], ["K", "2c", 0, 0.5, 0.25], ["Au", "8g", 0.0311, 0.2492, 0.6255], ["As", "2b", 0, 0, 0.5], ["As", "2d", 0, 0.5, 0.75]], "relaxed_in": "r²SCAN+rVV10", "starting_structure": "a calculated one from the Open Quantum Materials Database"}, "values": {"mean_charges_e": {"Rb": 0.82, "K": 0.85, "Au": -0.36, "As": -0.12}, "mean_basin_volumes_Å3": {"Rb": 31.5, "K": 25.7, "Au": 34.0, "As": 27.9}}, "ground_state": {"method": "r²SCAN+rVV10", "program": "our DFT code", "energy_above_hull_meV_per_atom": 108, "magnetic_order": "none"}, "notes_on_the_results": {"notes": ["The remaining notes are on the crystal's structure and ground state.", "At its size, the gap in r²SCAN+rVV10 is typically 20 to 40% too narrow, by our tests, and can be under half the real one."]}, "run_times": {"this_property": ["Our DFT code, r²SCAN+rVV10 single point with Bader charges (8 atoms, 147 k-points): 46 s on 4 vCPUs (Intel Xeon)."]}}